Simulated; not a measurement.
{"property": "migration barrier of a dopant or an impurity", "host": "YF3", "host_structure": "orthorhombic", "guest": "S", "defect": "interstitial S", "charge": 2, "unpaired_electrons": 0, "choice_of_charge": "A rough first look in r²SCAN tried the charges +2, 0 and −2. This one was taken as the lowest of those over part of the gap. It needn't be the stable one at a given Fermi level.", "definition": "The highest point of the lowest path that was found on which the guest can travel without end in at least one direction, counted from the defect's lowest form (a form is a relaxed local minimum), at a fixed charge and spin. As for diffusion in equilibrium, the path needn't pass through that form, though a guest that starts there has to get out of it first. The guest may take a host atom's site while that atom stays beside it (within 3.3 Å for the lowest form, unless the path has a lower one, and about 4.6 Å on the way, or 0.3 Å more in the larger cell). It leaves out the energy to form the defect, and any trapping at others.", "method": "Plane-wave PAW DFT in our DFT code, on the host's r²SCAN lattice, with the supercell fixed and all atoms free. Forms were relaxed from many starts and joined by climbing-image elastic bands, in r²SCAN at 420 eV, in 64 sites with one mean-value k-point. The search then went on from its low forms and hops in 256 sites with the Γ point. In all it took 120 relaxations and 104 bands in r²SCAN. r²SCAN's barrier is from single points on the deciding structures, at 520 eV with one mean-value k-point. HSE06's adds to each of those the change from r²SCAN to HSE06 in the 64-site cell, where both relaxed the forms and the bands. HSE06 had no search of its own. The barrier has no spin polarisation. Single points at 420 eV, with the searches' k-points, then tested the lowest form and the highest saddle against r²SCAN's triplet and, if that lay under 2.5 eV above, against a start with opposite spins. Warnings about magnetism can come from those. A charged cell has a uniform background, and no correction, which would nearly cancel in a barrier. There is no zero-point, thermal, spin–orbit or added dispersion term.", "known_errors": "Against measured barriers of interstitials, r²SCAN missed 13 in covalent semiconductors, mostly silicon, by 0.11 eV on average (at worst 0.75 too low); 5 of H, Li and He in TiO₂, SnO₂ and In₂O₃ by 0.42 eV on average (at worst 1.15 too low); and 10 loosely measured ones, most in nitrides, by 0.43 eV on average (at worst 1.15 too low). HSE06 did about as well. None was of a halogen or in HfO₂, ZrO₂ or Al₂O₃, and a measured barrier can include trapping or be along a harder direction. The search can miss a lower form or path. A second one, with other random starts and twice the effort, moved 3 of 97 barriers by over 0.1 eV. VASP, on the same structures, came within 0.02 eV of 18 r²SCAN barriers of closed-shell defects in hosts with a gap, on average, and 0.11 at worst.", "migration_barrier_eV": {"r2SCAN": 0.91, "HSE06": 0.98}, "r2SCAN_barrier_is_for_travel": "along [0 1 0]", "directions": {"about": "These are r²SCAN's as relaxed, and those by extent count from form A. Directions and planes are in the conventional cell, and stand for their equivalents, which together may span more dimensions than one path does. All but the lowest had a lighter search, and so are upper bounds.", "r2SCAN_barriers_by_extent_of_travel_eV": {"along [0 1 0]": 0.91, "in all three dimensions": 1.41}}, "path": {"about": "Structures and energies here are r²SCAN's as relaxed, before the final single points, and energies count from form A. A letter stands for all of a form's copies by symmetry, and a hop may be taken either way. Up to five of the lowest forms are listed, with those on the path. Other atoms than those named may lie well off their sites.", "forms": {"A": {"r2SCAN_energy_eV": 0.0, "is": "S between the sites. Nearest to the guest are 4 F at 1.86 to 1.90 Å."}, "B": {"r2SCAN_energy_eV": 0.19, "is": "S between the sites. Nearest to the guest are 4 F at 1.80 to 2.04 Å."}, "C": {"r2SCAN_energy_eV": 0.27, "is": "S between the sites. Nearest to the guest are 3 F at 1.69 to 1.85 Å."}, "D": {"r2SCAN_energy_eV": 0.33, "is": "S between the sites. Nearest to the guest are 3 F at 1.71 to 1.82 Å."}, "E": {"r2SCAN_energy_eV": 0.41, "is": "S between the sites. Nearest to the guest are 3 F at 1.75 to 1.85 Å and 1 F at 2.10 Å."}}, "hops": [{"hop": 1, "between": ["B", "A"], "largest_moves": "S by 1.0 Å", "r2SCAN_energies_along_it_eV": [0.19, 0.33, 0.45, 0.24, 0.0]}, {"hop": 2, "between": ["B", "C"], "largest_moves": "S by 1.2 Å", "r2SCAN_energies_along_it_eV": [0.19, 0.42, 0.91, 0.42, 0.27], "is_the_highest": true}, {"hop": 3, "between": ["C", "C"], "largest_moves": "F by 0.9 Å, S by 0.8 Å, F by 0.8 Å and F by 0.8 Å", "r2SCAN_energies_along_it_eV": [0.27, 0.39, 0.54, 0.39, 0.27]}], "a_sequence_of_hops_that_repeats": [1, 2, 3, 2, 1], "at_the_highest_saddle": "Nearest to the guest are 4 F at 1.73 to 2.12 Å."}, "r2SCAN_as_relaxed_by_sites_in_the_supercell_eV": {"64": 0.96, "256": 0.91, "64, for the larger cell's form and saddle": 0.96}, "structures": {"about": "The cells are the host's r²SCAN ones. The atoms are those within 4.5 Å of the guest, in Å from it, as r²SCAN relaxed them. The saddle needn't lie beside the lowest form.", "space_group": "Pnma (62)", "conventional_cell_ang": [[6.374, 0.0, 0.0], [0.0, 6.862, 0.0], [0.0, 0.0, 4.377]], "supercell_ang": [[12.748, 0.0, -8.754], [-12.748, 0.0, -8.754], [0.0, 13.723, 8.754]], "lowest_form": ["S 0.00 0.00 0.00", "F 0.41 1.69 0.65", "F -0.42 -1.69 -0.65", "F -1.24 -0.17 1.41", "F 1.25 0.18 -1.42", "F -2.47 0.32 -0.76", "F 2.47 -0.32 0.76", "F 0.94 0.43 2.78", "F -0.94 -0.43 -2.78", "Y -1.05 1.74 -2.17", "Y 1.06 -1.74 2.17", "Y 2.59 1.82 -0.29", "Y -2.59 -1.82 0.29", "F -0.93 -2.78 1.60", "F 0.93 2.78 -1.60", "Y -0.85 1.86 2.70", "Y 0.85 -1.86 -2.70", "F -2.08 2.88 -0.50", "F 2.08 -2.88 0.50", "F -3.03 1.75 1.86", "F 3.04 -1.75 -1.86", "F 1.09 3.03 2.76", "F -1.09 -3.03 -2.76", "F 3.37 1.83 1.81", "F -3.37 -1.83 -1.81", "F -1.03 3.84 1.68", "F 1.04 -3.84 -1.68", "F -0.17 -1.71 4.01", "F 0.17 1.70 -4.01", "F -2.12 0.41 3.83", "F 2.12 -0.41 -3.84", "F -4.35 -0.46 0.58", "F 4.35 0.45 -0.58", "Y -4.09 1.72 -0.21", "Y 4.09 -1.73 0.20", "F 2.17 3.87 0.49", "F -2.16 -3.88 -0.49"], "highest_saddle": ["S 0.00 0.00 0.00", "F -0.96 1.15 0.87", "F 1.77 -0.73 -0.24", "F -1.65 -0.58 -0.96", "F 1.34 1.64 0.01", "Y 0.57 0.99 -2.35", "F -0.35 -2.59 0.05", "F 0.39 -1.31 -2.29", "F 0.56 -1.41 2.23", "F -1.49 1.95 -1.44", "Y 0.29 0.80 3.11", "F -2.77 -1.29 1.04", "Y -3.13 0.88 0.05", "F 2.42 0.71 2.26", "Y 1.85 -2.78 0.82", "F 2.71 0.85 -2.12", "F -1.59 -0.46 3.14", "Y 3.54 0.75 0.23", "F 0.50 2.90 2.12", "Y -1.42 -2.71 -2.05", "Y -1.43 -2.64 2.40", "F 0.60 3.13 -2.17", "F -0.85 0.77 -3.85", "F 3.71 -1.40 1.00", "F 2.77 -2.72 -1.36", "F -2.75 2.95 0.88", "F -1.63 2.08 3.16", "F -0.45 4.18 0.06", "F -2.69 -1.29 -3.36", "F 0.44 -3.95 2.11"]}, "warnings_in_any_run_including_those_set_aside": {"cutoff_below_recommended": "The cutoff of 420 eV is below the recommended 500 eV.", "changed_orbitals": "An atom's p, d or f electrons moved to other orbitals or atoms between two SCF runs.", "neb_end_point": "The last end point is at least 0.556 eV higher than another geometry on the same side of the energy maximum, so the barrier from this end point is underestimated.", "lost_moment": "An atom or the cell lost its initial magnetic moment."}, "run_times": ["a first look at one charge, with several r²SCAN relaxations side by side, in our DFT code (65 atoms): 161 s on 16 vCPUs (AMD EPYC).", "a stretch of the search, which is many r²SCAN relaxations and elastic bands, in our DFT code, 2 runs (65 to 257 atoms): 3,567 to 4,801 s each on 16 vCPUs (AMD EPYC).", "r²SCAN single point, in our DFT code, 2 runs (65 atoms): 14 to 15 s each on 16 vCPUs (AMD EPYC).", "r²SCAN single point, at the higher cutoff and on the finer mesh, in our DFT code, 3 runs (257 atoms): 86 to 99 s each on 16 vCPUs (AMD EPYC).", "relaxations in r²SCAN and then in HSE06, in our DFT code, 2 runs (65 atoms): 55 to 81 s each on 16 vCPUs (AMD EPYC).", "elastic bands in r²SCAN and then in HSE06, with their ends' relaxations, in our DFT code (65 atoms): 242 s on 16 vCPUs (AMD EPYC).", "HSE06 single point, in our DFT code (65 atoms): 40 s on 16 vCPUs (AMD EPYC).", "r²SCAN single points that test a closed shell against spin-polarised states, in our DFT code (257 atoms): 225 s on 16 vCPUs (AMD EPYC).", "r²SCAN and HSE06 single points that test a closed shell against spin-polarised states, in our DFT code, 2 runs (65 atoms): 115 to 118 s each on 16 vCPUs (AMD EPYC)."]}